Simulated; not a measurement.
{"formula": "InGaF6", "space_group": "R-3", "property": "vacancy", "of": {"defect": "F vacancy", "charge": 0}, "method": {"name": "r²SCAN supercell, relaxed in a fixed cell", "program": "dft", "known_error": "In 25 pure metals the vacancy's energy was 0.3 eV from the measured one on average and up to 1.1 eV off, and five vacancies other than O's in compounds with a gap were 0.2 to 1.1 eV too low; no alloy or metallic compound was checked, and of magnetic compounds only two oxides, whose O vacancies were 0.3 and 0.9 eV too high."}, "notes": ["It is in a supercell of 64 atoms that repeats every 10.2 Å.", "In the compound the chemical potential of F is at most its element's, and wherever it is lower, the vacancy costs less by as much.", "Only the neutral defect was calculated, though in a crystal with a gap a charged one may cost less.", "The remaining notes are on the crystal's structure and ground state.", "The gap of a halide in r²SCAN is typically 25 to 35% too narrow, by our tests."], "structure": {"cell": {"a": 5.102, "c": 13.812}, "sites": [["In", "3a", 0, 0, 0], ["Ga", "3b", 0, 0, 0.5], ["F", "18f", 0.0191, 0.3793, 0.246]], "relaxed_in": "r²SCAN", "starting_structure": "a calculated one from the Alexandria database"}, "values": {"formation_energy_with_its_atom_put_in_its_element_eV": 5.4, "the_same_with_no_atom_moved_eV": 5.65, "element_as": "F₂ molecules", "change_of_net_moment_muB": 1.0}, "ground_state": {"method": "r²SCAN", "program": "dft", "energy_above_hull_meV_per_atom": 0, "magnetic_order": "none"}, "notes_on_the_results": {"notes": ["Relaxing moves the nearest atoms: 1 Ga by 0.18 Å outwards; 1 In by 0.25 Å inwards.", "The crystal's gap in r²SCAN is 5.53 eV, and the vacancy leaves 1.0 electrons in it, about 4.2 eV above the valence band. Its empty levels lie down to about 0.1 eV under the conduction band, and further filled levels lie up to about 0.1 eV above the valence band.", "A learned potential (PET-OMat) gave DFT its first guess, and found no other low minimum by pushing the atoms around this vacancy."]}, "run_times": {"this_property": ["The learned potential PET-OMat, relaxations of a supercell with a vacancy (63 atoms, 1 defect position): 55 s on 16 vCPUs (Intel Xeon).", "r²SCAN relaxation in a fixed cell, 3 runs (2×2×2 k-mesh): from 34 s (64 atoms, 5 steps) to 58 s (63 atoms, spin-polarised, 5 steps) on 16 vCPUs (Intel Xeon), summing to 2.1 min.", "r²SCAN single point, 5 runs (63 atoms, spin-polarised): from 27 s (2×2×2 k-mesh) to 1.7 min (25 k-points) on 16 vCPUs (Intel Xeon), summing to 4.0 min.", "r²SCAN single point, 2 runs (8 atoms): 9 s (4×4×4 k-mesh) and 13 s (200 k-points) on 4 vCPUs (Intel Xeon).", "Together these used 1.9 vCPU-hours.", "Its runs, timed or not, include those on the perfect crystal, but not any shared ones behind its element's energy."]}}